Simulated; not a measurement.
{"formula": "CsBe2PH2", "space_group": "Cmcm", "property": "effective masses", "method": {"name": "r²SCAN without spin–orbit coupling or phonons, as the bare bands' conductivity masses, averaged over each edge's carriers at 300 K", "program": "The DFT code and BoltzTraP2 26.3.1", "known_error": "In our tests against HSE06 with spin–orbit coupling, r²SCAN's mean masses were 8% off for the electrons of 12 semiconductors and 13% off for the holes of nine, which were mostly too light."}, "notes": ["A carrier's mass is the harmonic mean over directions.", "The distance to the next band is the least at one k-point, among the states within 0.1 eV of the edge.", "Values are capped at 50 mₑ. A heavier mass is only rough, and the interpolation's noise can make it far too light.", "Coordinates of k are in the reciprocal axes of the conventional cell.", "The remaining notes are on the crystal's structure and ground state.", "The gap in r²SCAN is typically 20 to 30% too narrow, by our tests."], "structure": {"cell": {"a": 7.384, "b": 13.196, "c": 4.383}, "sites": [["Cs", "4c", 0, 0.1755, 0.25], ["Be", "8e", 0.345, 0, 0], ["P", "4c", 0, 0.612, 0.25], ["H", "8g", 0.2241, 0.9573, 0.25]], "relaxed_in": "r²SCAN", "starting_structure": "a calculated one from the Alexandria database"}, "values": {"electron_mass_mₑ": 0.53, "electron_masses_by_direction_mₑ": {"along a": 0.43, "along c": 0.51, "along b": 0.71}, "electron_density_of_states_mass_mₑ": 0.54, "effective_density_of_conduction_states_at_300_K_per_cm3": 9.9e+18, "conduction_bottom_at": "zone-boundary point k = (0, 1, 0)", "distance_to_the_next_conduction_band_eV": 0.82, "hole_mass_mₑ": 1.5, "hole_masses_by_direction_mₑ": {"along a": 0.69, "along c": 2.1, "along b": "over 50"}, "hole_density_of_states_mass_mₑ": 2.7, "effective_density_of_valence_states_at_300_K_per_cm3": 1.1e+20, "valence_top_at": "Γ", "distance_to_the_next_valence_band_eV": 0.14}, "ground_state": {"method": "r²SCAN", "program": "dft", "energy_above_hull_meV_per_atom": 0, "magnetic_order": "none"}, "notes_on_the_results": {"notes": ["Holes, whose edge lies at Γ: 0.69 mₑ along a, 2.07 along c and 58 along b, with a harmonic mean of 1.54. Their density-of-states mass, with all bands and valleys, is 2.73 mₑ. At the edge's own wavevector, the next band lies 0.29 eV lower. Among the states within 0.1 eV of the edge, that vertical distance falls to about 0.14 eV."]}, "run_times": {"this_property": ["r²SCAN single point with band energies, 2 runs (12 atoms, 54 k-points): 13 s (bands at 25 k-points) and 20 s (bands at 54 k-points) on 4 vCPUs (Intel Xeon).", "r²SCAN single point with band energies, 4 runs (12 atoms, 54 k-points): from 5 s (bands at 168 k-points) to 13 s (bands at 320 k-points) on 16 vCPUs, summing to 28 s.", "BoltzTraP2, band interpolation and Boltzmann transport (12 atoms, 4 bands, 469 irreducible k-points): 20 s on 4 vCPUs (AMD EPYC).", "Together these used 11 vCPU-minutes."]}}